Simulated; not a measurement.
{"film": "amorphous In–Ga–Zn oxide (In:Ga:Zn = 2:3:1)", "defect": "one H in an oxygen vacancy", "series": "Single H atoms in oxygen vacancies in amorphous In–Ga–Zn oxide (In:Ga:Zn = 2:3:1), from site to site", "method": "Plane-wave PAW DFT in our DFT code, at the one k-point (¼, ¼, ¼) and at the film's own fixed lattice. r²SCAN found the structures, with the middle of a smooth cutoff at 330 eV in the searches and then at 540 eV. HSE06, DD-PBE0 and HISS are single points at those structures, at 510 eV. DD-PBE0 has 1/ε∞ = 0.282 of exact exchange, by the film's calculated ε∞, and HISS is a double range-separated hybrid. An even number of electrons was relaxed without spin, and then tested for a lower magnetic state in r²SCAN, but in the hybrids only at saddles with a narrow gap. \"HSE06, relaxed\" is no single point, but has each structure converged again in HSE06. At each charge DFT relaxed starting structures about the site, and for a full shell that stayed there a learned potential proposed more. The lowest form at the site was taken, which needn't be the lowest in the cell. Where hops were searched, it then settled, step by step, into any lower minimum that it reaches with its electrons kept, either over less than 0.2 eV or, if that minimum is no hop away, by a way no higher than its lowest hop. Values are for the settled form unless they say otherwise. Only forms with the H on metal were searched, and a hydroxyl beside trapped electrons may lie lower. Further electrons count as the defect's if a metal within 4.2 Å of the H has a good share of them, so their trap may be a new bond beside it. Some starts at −1 moved metals or an O by 1 to 3 Å to make room for one, and how fast such a form arises is unknown. The learned potential followed up only the first round of those starts, and only where that gave a new or lower form. A formation energy has the Fermi level at the conduction edge, counts O from ½O₂ and H from ½H₂ at rest, and has Kumagai and Oba's correction for a charge's images. A level (q/q′) is the Fermi level at which those charges tie. Levels are counted from the same method's conduction edge in the perfect cell, with its atoms at rest, so a negative one is in the gap and a positive one in the band. That edge is at Γ, from a 2×2×2 mesh. Electrons that spread over more than a quarter of the atoms are the band's, and give no value. Atoms' shares and charges, lengths and harmonic wavenumbers are r²SCAN's. A free energy adds the ideal gas and three modes for each atom that comes or goes, and no other change in the film's vibrations or edges. To see whether the glass itself had relaxed, each full shell's form was undone, with any missing O put back in the best of up to 25 holes. A form one hop away wasn't, and may include such a gain. It's the end of one of the lowest few hops, and others may end lower. In, Ga and Zn count as bonded to O within 2.65, 2.35 and 2.5 Å, and to H within 2.45, 2.2 and 2.25. A bond to O is broken or made if it passes that by 0.15 Å on both sides. Coordinates are in Å from the O, the vacant site, the H or the middle of two H.", "film's_making": "The film is modelled by 8 cubic, periodic and stoichiometric cells of 174 atoms, with no surface and no hydrogen of their own. A learned potential cooled each from a melt, at 10 K/ps from 1,900 to 700 K, at no pressure. r²SCAN relaxed the cells to zero pressure, though a cube keeps a shear stress of about 1 GPa, and aged them: it put a vacancy (neutral, and +2) or a proton at each O, or a hydride beside each metal atom, relaxed, undid that and relaxed again, and kept any form that was over 0.04 eV lower with no O–O or metal–metal bond. A wider search can still find lower ones. A sputtered or ALD film isn't made so, and its structure may differ.", "known_errors": "At 34 sites r²SCAN's search was repeated with twice the effort and another seed. Of their 60 forms, 49 kept their energy within 0.05 eV. Seven came out lower, by up to 0.4 eV (about 30% of r²SCAN's gap), and four higher, by up to 0.75. Forms in five compositions were relaxed again in cells eight times as large, in r²SCAN at the lower cutoff and with no new search. Some bare vacancies then gave their electrons to the band, and fell by 0.4 to 1.5 eV (30% of r²SCAN's gap or more), so the small cell can hold forms that a film wouldn't. They were all three neutral ones whose filled level lay within 0.3 eV of the conduction edge, three of 13 from there to 0.7, and seven of nine at +1 within 0.6, but none of 13 deeper forms. With electrons kept at the defect, 39 levels moved by 0.05 eV (root mean square; 4% of that gap), and 81 formation energies by 0.06, but 20 others, in which more than five atoms move over 0.5 Å, by 0.18 (15%). At the same structures, 16 r²SCAN levels differed in VASP by 0.04 eV, and 40 formation energies by 0.07 (root mean squares; 3 and 5% of the gap). From each method's conduction edge, 29 levels lay on average 0.57 eV higher in r²SCAN than in the RPA with G₀W₀'s edge, and 0.40 higher in HSE06 (19 and 14% of G₀W₀'s gap). DD-PBE0's and HISS's differed from the RPA's by 2 and 5% of it (root mean squares), though their gaps are 17% wider. Those tests were made before starts that rearrange the film were added at −1. With about twice the starts, that form's energy then stayed within 0.05 eV at 11 of 16 sites, fell at two, by up to 0.7 eV (about half of r²SCAN's gap), and rose at three, by up to 0.5. In cells eight times as large, 20 forms with two electrons trapped beside one H were relaxed again too. Five of the nine whose filled level lay over r²SCAN's conduction edge or within 0.3 eV of it gave them to the band, but none of 11 deeper ones. With their electrons kept, their levels moved by 0.05 eV (root mean square; 3% of r²SCAN's gap). ", "lab_check": "We found no measured thermodynamic level or formation energy of this defect in an amorphous film, so those and their trends with composition are unchecked. In crystalline ZnO, r²SCAN makes H on an O site a shallow donor, as is observed. Five of hydrogen's harmonic wavenumbers in crystalline ZnO and In₂O₃ were 5.3% from measured ones in r²SCAN (root mean square, with the stretches' anharmonicity taken out), which just misses our bar of 5%. This defect's two were 8% low and 5% high. HSE06's gap of amorphous InGaZnO₄ is 21% under measured ones, and DD-PBE0's and HISS's are 8 to 9% over.", "cell": {"atoms": "In24 Ga36 Zn12 O102", "side_Å": 12.98, "film's_density_g/cm³": 5.81}, "site": "cell 7, site 93 (In3), an O that was chosen at random, apart from its cell's others", "that_O_in_the_perfect_film": {"its_metals_(and_how_many_O_each_has)": "In at 2.05 Å (4 O), In at 2.08 Å (5 O), In at 2.11 Å (5 O)", "Bader_charge_e": -1.28, "electron's_potential_energy_over_the_mean_at_O_eV": 0.71, "atoms_within_3.5_Å_xyz": "O 0.00 0.00 0.00; In 1.52 1.37 -0.03; In 0.63 -1.64 -1.12; In -2.03 0.02 -0.57; O -1.15 -1.17 -2.17; O -2.43 -1.32 0.94; O 2.62 0.32 -1.42; O 0.12 -1.66 2.59; O -2.32 2.03 0.01; O 2.14 1.22 1.89; O -0.45 -3.16 0.02; Ga -1.21 -2.50 1.57; Zn 1.08 0.01 3.00; O 0.53 3.12 -0.56; O 2.44 -2.24 -0.19; O 0.54 1.49 -3.08"}, "cell's_gap_eV": {"r²SCAN": 1.61, "HSE06": 2.69, "DD-PBE0": 3.7, "HISS": 3.66, "HSE06, relaxed": 2.75}, "calculated_static_permittivity_in_the_correction": 12.9, "charges": [{"charge": "+1", "starting_structures": "28", "hydrogen_is": "H on metal", "hydrogen": [{"nearest_O_Å": 2.594, "its_metals": "In at 1.98 Å (5 O), In at 2.13 Å (4 O), In at 2.40 Å (4 O)", "Bader_charge_e": -0.49}], "from_the_chosen_site_Å": 0.09, "film's_change": {"furthest_move": "In by 0.39 Å", "bonds_made": "2 In–O"}, "atoms_within_3.5_Å_xyz": "H 0.00 0.00 0.00; In 0.75 -1.49 -1.07; In -2.05 -0.03 -0.57; In 1.82 1.56 0.02; O -1.03 -1.06 -2.13; O 2.30 0.18 -1.41; O -2.32 -1.28 1.02; O -2.29 1.94 0.07; O 0.20 -1.71 2.55; O 2.18 1.04 1.91; O 0.50 3.06 -0.50; O -0.41 -3.12 -0.01; Ga -1.15 -2.55 1.58; Zn 1.09 -0.05 3.13; O 2.46 -2.27 -0.11; O 0.47 1.47 -3.07", "H's_wavenumbers_cm⁻¹": [1089, 898, 658], "formation_energy_eV": {"r²SCAN": 2.95, "HSE06": 2.97, "DD-PBE0": 3.41, "HISS": 3.54, "HSE06, relaxed": 3.04}, "of_which_the_images'_correction_in_r²SCAN_eV": 0.11, "a_lower_form_one_hop_away": {"hop": "from H on metal to a hydroxyl", "barrier_in_r²SCAN_eV": 1.06, "formation_energy_eV": {"r²SCAN": 2.5, "HSE06": 2.52, "DD-PBE0": 3.02, "HISS": 3.37, "HSE06, relaxed": 2.59}}, "to_add_for_a_free_energy_eV": {"for its O, against 0.2 bar of O₂": {"100 °C": -0.39}, "for its H, against 0.05 bar of H₂": {"100 °C": 0.28, "250 °C": 0.4}, "note": "Those two gases can't be in equilibrium together. In H₂, water sets a far lower potential for O, which wasn't calculated."}}, {"charge": "0", "starting_structures": "7, of which 6 gave electrons to the conduction band", "hydrogen_is": "H on metal", "hydrogen": [{"nearest_O_Å": 2.591, "its_metals": "In at 1.94 Å (5 O), In at 2.08 Å (4 O)", "Bader_charge_e": -0.48}], "trapped_electrons": {"of_the_highest_filled_level": "Ga with 3 O has 28% (and gains 0.55 e), Zn with 4 O has 11% (and gains 0.12 e)", "closest_of_those_metals": "Ga–Zn at 2.62 Å, against 4.00 in the perfect film"}, "from_the_chosen_site_Å": 0.06, "film's_change": {"furthest_move": "Ga by 2.33 Å", "move_over_0.5_Å": "1 Ga, 6 O and 1 In", "bonds_broken": "3 Ga–O and 2 Zn–O", "bonds_made": "5 In–O, 2 Ga–O and 1 Zn–O"}, "trapped_electrons'_Kohn–Sham_level_eV": {"r²SCAN": -0.19, "HSE06": -0.81, "DD-PBE0": -1.74, "HISS": -1.45, "HSE06, relaxed": -0.79}, "formation_energy_eV": {"r²SCAN": 5.69, "HSE06": 5.66, "DD-PBE0": 5.71, "HISS": 6.01, "HSE06, relaxed": 5.67}}, {"charge": "−1", "starting_structures": "76, of which 50 gave electrons to the conduction band, 1 went to another place or bonding and 2 trapped their charge elsewhere in the film", "hydrogen_is": "H on metal", "hydrogen": [{"nearest_O_Å": 2.357, "its_metals": "In at 1.78 Å (4 O), Ga at 1.94 Å (4 O)", "Bader_charge_e": -0.41}], "trapped_electrons": {"of_the_highest_filled_level": "In with 3 O has 20% (and gains 0.68 e), In with 4 O has 15% (and gains 0.46 e)", "closest_of_those_metals": "In–In at 2.77 Å, against 3.33 in the perfect film"}, "from_the_chosen_site_Å": 2.59, "film's_change": {"furthest_move": "In by 0.60 Å", "move_over_0.5_Å": "1 In"}, "atoms_within_3.5_Å_xyz": "H 0.00 0.00 0.00; In -0.86 -1.19 1.00; Ga -0.06 1.72 0.90; O 1.90 0.09 -1.39; O -1.13 0.76 2.00; O -0.15 2.27 -0.93; O 1.84 1.55 1.23; O -0.02 -2.77 -0.32; O -1.07 -0.18 -2.59; Ga 0.79 -0.50 -2.72; In 2.45 -0.49 1.65; O -2.97 1.23 -0.44; In 2.04 2.21 -1.27; O -2.74 -1.77 0.23; In -1.95 1.84 -2.16", "H's_wavenumbers_cm⁻¹": [1644, 996, 545], "trapped_electrons'_Kohn–Sham_level_eV": {"r²SCAN": -0.41, "HSE06": -1.03, "DD-PBE0": -1.93, "HISS": -1.57, "HSE06, relaxed": -1.09}, "formation_energy_eV": {"r²SCAN": 4.53, "HSE06": 4.08, "DD-PBE0": 3.7, "HISS": 4.05, "HSE06, relaxed": 4.03}, "of_which_the_images'_correction_in_r²SCAN_eV": 0.09, "to_add_for_a_free_energy_eV": {"for its O, against 0.2 bar of O₂": {"100 °C": -0.39}, "for its H, against 0.05 bar of H₂": {"100 °C": 0.31}, "note": "Those two gases can't be in equilibrium together. In H₂, water sets a far lower potential for O, which wasn't calculated."}}], "level_(+1/−1)_from_the_conduction_edge_eV": {"r²SCAN": 0.79, "HSE06": 0.56, "DD-PBE0": 0.14, "HISS": 0.26, "HSE06, relaxed": 0.49}, "that_level_with_the_lower_forms_one_hop_away_eV": {"r²SCAN": 1.01, "HSE06": 0.78, "DD-PBE0": 0.34, "HISS": 0.34, "HSE06, relaxed": 0.72}, "stable_charge_at_the_conduction_edge,_before_any_hop": {"r²SCAN": "+1", "HSE06": "+1", "DD-PBE0": "+1", "HISS": "+1", "HSE06, relaxed": "+1"}, "those_methods_agree_on_it": true, "formation_energy_of_this_site's_vacancy_with_no_H,_before_any_settling_elsewhere,_by_charge_eV": {"+2": {"r²SCAN": 2.88, "HSE06": 3.04, "DD-PBE0": 3.91, "HISS": 3.96, "HSE06, relaxed": 3.16}, "0": {"r²SCAN": 3.17, "HSE06": 2.93, "DD-PBE0": 3.0, "HISS": 3.34, "HSE06, relaxed": 2.94}}, "energy_of_filling_it_from_H₂,_for_each_H,_with_electrons_at_the_conduction_edge_eV": {"from charge 0 to +1": {"r²SCAN": -0.22, "HSE06": 0.04, "DD-PBE0": 0.42, "HISS": 0.21, "HSE06, relaxed": 0.1}, "from charge +2 to +1": {"r²SCAN": 0.07, "HSE06": -0.07, "DD-PBE0": -0.5, "HISS": -0.42, "HSE06, relaxed": -0.12}}, "notes": ["At charge 0, in r²SCAN, the highest filled level lies over the conduction edge or within 0.6 eV of it, so in a larger cell the band may take its electrons.", "At charge 0, the form given is a separate and much higher structure, and not the lowest charge's form with one electron fewer, so no level is taken from it.", "HSE06's relaxation of the perfect film moved an atom by 0.5 Å, so its formation energies may include a change of the film's own."], "note_on_the_runs": "A run of rough relaxations has up to four, with the time of all and the steps of the longest.", "run_times": ["rough r²SCAN relaxations of a search, in our DFT code, 5 runs (174 atoms): 77 to 345 s each on 8 vCPUs (AMD EPYC, Intel Xeon).", "relaxations with a learned potential, and not DFT, 2 runs (174 atoms): 7 to 9 s each on one shared H100.", "rough r²SCAN relaxations of a search, in our DFT code, 40 runs (174 atoms): 84 to 3,327 s each on 4 vCPUs (AMD EPYC, Intel Xeon).", "r²SCAN relaxation and single point, in our DFT code, 3 runs (174 atoms): 249 to 686 s each on 8 vCPUs (AMD EPYC, Intel Xeon).", "single points in HSE06, DD-PBE0, HISS, with the search for lower states, in our DFT code, 3 runs (174 atoms): 42 to 142 s each on one H100.", "HSE06 relaxation and single point, in our DFT code, 3 runs (174 atoms): 25 to 62 s each on one H100.", "r²SCAN force constants by finite differences, in our DFT code, 3 runs (174 atoms): 179 to 250 s each on 8 vCPUs (AMD EPYC).", "the molecule O₂ in each method, in our DFT code (2 atoms): 42 s on one H200.", "the molecule H₂ in each method, in our DFT code (2 atoms): 59 s on one H200.", "rough r²SCAN relaxations of a search, in our DFT code (174 atoms): 10 s on one H200.", "r²SCAN relaxation and single point, in our DFT code (174 atoms): 14 s on one H200.", "single points in HSE06, DD-PBE0, HISS, with the search for lower states, in our DFT code (174 atoms): 54 s on one H200.", "HSE06 relaxation and single point, in our DFT code (174 atoms): 26 s on one H200.", "single points in r²SCAN, HSE06, DD-PBE0, HISS, with the search for lower states, in our DFT code (174 atoms): 125 s on one H200.", "single points in HSE06, with the search for lower states, in our DFT code (174 atoms): 35 s on one H200."]}